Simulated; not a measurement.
{"material": "Al on AlGaN₂(10-10)", "family": "contacts to nitride semiconductors", "design": {"semiconductor": "AlGaN2", "face": "(10-10)", "contact": "Al"}, "name": "Al on AlGaN₂(10-10)", "semiconductor": "AlGaN2", "semiconductor_face": "(10-10)", "contact": "Al", "contact_structure": "fcc", "contact_space_group": "Fm-3m", "spin": "none, so any magnetic order is left out", "terminating_element": null, "segregated_element": null, "method": "Periodic cells of alternating semiconductor and contact, each with two interfaces and its own orientation of the contact, which takes the strain. The learned potential PET-MAD chose each cell's endings and arrangement. Our DFT code then relaxed all but the semiconductor's middle in r²SCAN (with that build's own PAW datasets, at 510 eV). That build's own runs of the bulk crystals set its energies and levels against tables of the crystals' lattices, energies of formation and HSE06 band edges. Those tables and the comparison with measurements were made beforehand, with older builds of our DFT code. A barrier joins r²SCAN's Fermi level to the bulk's HSE06 band edges through the electrostatic potential in that middle, with spin–orbit coupling in the valence edge. It is the named face's, and the interface energy is the mean of that face's and the opposite one's. The interface energy is against the bulk semiconductor and the strained contact, whose strain energy is the learned potential's, at the chemical potentials given, which are in the middle of any range that is left free, and against the pure element for any added atoms. That with no reservoir has each cell at the potentials that favour it least, of those that the two crystals allow with the difference between the two mixed elements held as given. A relaxation has settled once its forces are under 0.12 eV/Å and the next step promises under 0.03 eV, or once they are under 0.35 eV/Å and two steps have gained under 0.03 eV.", "check_against_measurements": {"summary": "This method failed its comparison with measurements on such contacts. Against published electron barriers of 13 contacts on GaN and AlN, it was 1.16 eV off (root mean square), though studies of n-type and p-type layers differ by more than that among themselves. Within one study, the difference between two contacts was 1.00 eV off, which is worse than the 0.42 eV of predicting none. AlGaN₂, BN, most compounds and interface energies are unchecked. That comparison came before the search was made to favour stoichiometric faces, and a rerun of most of its cases was still worse than predicting none. The calculated gaps of GaN and AlN are 3.15 and 5.61 eV, against a measured 3.43 (Liu et al., MRS Proceedings) and 6.02 (Physical Review B 82, 075208, 2010). So these values are this method's, and aren't known to be a real contact's.", "properties": {}}, "notes": ["this face is nonpolar, but the ordered crystal's two sides differ, so the barrier is one side's, and is rough, as the potential's slope in the semiconductor's middle is followed in a straight line to the face", "every interface is clean and at 0 K; the search lets the outer 3 to 4 Å of each crystal mix, which for a reactive metal can take up most or all of the contact, as that may be only 11 Å thick", "the search is short and can miss the lowest arrangement, and the barriers have no image lowering or band bending", "the k-mesh is shifted to leave out the zone's centre, so states at a band's very edge aren't sampled; a negative barrier means that the Fermi level lies in the band, and its size is rough", "VASP supplied the band edges' small steps from the k-mesh to the true extrema, and the spin–orbit shift", "the two mixed elements' chemical potentials differ as the energies of formation of AlN and GaN do, or as nearly as the contact allows", "in choosing the cells, any more or less N than a stoichiometric face has was priced at whichever end of the semiconductor's range of chemical potentials favours it least", "AlGaN₂ is an ordered crystal, which stands for the alloy with equal parts"], "caution": "Some of these results are doubtful; see the notes after them.", "electron_barrier_eV": 1.39, "hole_barrier_eV": 2.79, "hse06_band_gap_eV": 4.18, "interface_energy_J_per_m2": -0.03, "interface_energy_with_no_reservoir_J_per_m2": -0.03, "values_are": "means over the cells", "cells_without_a_result": 0, "barrier_standard_error_eV": 0.27, "barrier_standard_error_is": "from the 0.27 eV by which such a contact's cells usually scatter", "chemical_potentials_against_the_elements_eV": {"Al": 0.0, "Ga": 0.0, "N": -2.27}, "cells": [{"contact_face": "(100)", "contact_strains_percent": [6.8, -5.8], "area_angstrom2": 32.1, "formula": "Al47Ga17N39", "electron_barrier_eV": 1.39, "hole_barrier_eV": 2.79, "interface_energy_J_per_m2": -0.03, "rough_electron_barrier_at_the_opposite_face_eV": 1.39, "k_mesh": [6, 6, 1], "largest_force_eV_per_angstrom": 0.111, "relaxation_settled": true, "thickest_mixed_layer_angstrom": 0.0, "contact_atoms": 28, "contact_atoms_over_3.6_angstrom_from_the_semiconductors": 12, "structure_from_the_learned_potential": {"lattice_angstrom": [[3.145, 5.098, 0.0], [-3.145, 5.098, 0.0], [0.385, -4.118, 39.924]], "species": ["Al", "Al", "Al", "Al", "N", "Al", "Al", "Al", "Al", "N", "N", "N", "N", "Al", "Al", "Ga", "Ga", "N", "N", "N", "N", "Al", "Al", "N", "N", "Ga", "Ga", "Al", "N", "Al", "N", "Ga", "N", "Ga", "N", "Al", "N", "Al", "N", "Ga", "N", "Ga", "N", "Al", "N", "Al", "N", "Ga", "N", "Ga", "N", "Al", "N", "Al", "N", "Ga", "N", "Ga", "N", "Al", "N", "Al", "N", "Ga", "N", "Ga", "N", "Al", "Al", "N", "N", "N", "Ga", "Ga", "N", "Al", "Al", "N", "N", "N", "Al", "Al", "N", "Al", "Al", "Ga", "Al", "Al", "Al", "Al", "Al", "Al", "Al", "Al", "Al", "Al", "Al", "Al", "Al", "Al", "Al", "Al", "Al"], "cartesian_positions_angstrom": [[2.482, 4.204, -16.427], [0.146, 5.471, -16.371], [0.907, 1.54, -16.311], [-1.462, 2.85, -15.916], [-1.568, 3.21, -14.03], [-1.567, 5.122, -13.984], [1.569, 5.001, -13.928], [-0.011, 7.663, -13.17], [-0.0, 2.54, -13.15], [-0.004, 0.63, -13.112], [-0.001, 5.745, -13.102], [0.0, 8.302, -11.397], [-0.001, 3.207, -11.391], [0.002, 10.194, -11.3], [-0.003, 5.101, -11.299], [-1.573, 7.644, -10.449], [1.572, 7.637, -10.446], [-1.575, 5.678, -10.429], [1.573, 5.672, -10.429], [1.573, 3.206, -8.643], [-1.574, 3.207, -8.644], [-1.573, 5.101, -8.604], [1.573, 5.099, -8.602], [-0.001, 5.677, -7.716], [0.0, 0.58, -7.715], [-0.0, 7.641, -7.717], [-0.0, 2.544, -7.718], [0.0, 5.105, -5.892], [-0.0, 3.211, -5.912], [0.001, 0.008, -5.892], [-0.0, 8.308, -5.912], [-1.573, 2.55, -4.994], [1.573, 5.681, -4.994], [1.573, 2.55, -4.994], [-1.573, 5.681, -4.994], [1.573, 5.109, -3.178], [1.573, 3.217, -3.178], [-1.573, 5.109, -3.178], [-1.573, 3.217, -3.178], [0.0, 2.55, -2.27], [0.0, 0.584, -2.27], [0.0, 7.647, -2.27], [0.0, 5.681, -2.27], [0.0, 0.012, -0.454], [0.0, 8.314, -0.454], [0.0, 5.109, -0.454], [0.0, 3.217, -0.454], [1.573, 2.55, 0.454], [-1.573, 5.681, 0.454], [-1.573, 2.55, 0.454], [1.573, 5.681, 0.454], [-1.573, 5.109, 2.27], [-1.573, 3.217, 2.27], [1.573, 5.109, 2.27], [1.573, 3.217, 2.27], [0.0, 7.647, 3.178], [0.0, 5.681, 3.178], [0.0, 2.55, 3.178], [0.0, 0.584, 3.178], [0.0, 5.109, 4.994], [0.0, 3.217, 4.994], [0.0, 0.012, 4.994], [0.0, 8.314, 4.994], [-1.572, 2.551, 5.887], [1.572, 5.685, 5.91], [1.572, 2.55, 5.887], [-1.573, 5.684, 5.912], [1.572, 5.106, 7.705], [-1.572, 5.107, 7.711], [1.573, 3.212, 7.725], [-1.572, 3.215, 7.726], [-0.004, 0.584, 8.628], [0.002, 7.638, 8.598], [-0.0, 2.548, 8.605], [0.002, 5.674, 8.638], [-0.017, 10.206, 10.421], [0.012, 5.11, 10.446], [-0.005, 8.303, 10.462], [0.013, 3.205, 10.485], [-1.581, 5.722, 11.296], [-1.567, 7.617, 11.286], [1.573, 7.673, 11.301], [1.573, 5.77, 11.328], [-1.714, 5.191, 13.128], [1.712, 5.579, 13.25], [-0.176, 8.113, 13.541], [0.095, 3.112, 13.73], [-0.166, 5.279, 15.393], [0.516, 1.208, 15.57], [1.348, 7.705, 15.674], [2.067, 3.854, 15.787], [1.731, 5.831, 17.626], [0.138, 3.255, 17.623], [-2.213, 4.484, 17.638], [-0.686, 6.96, 17.602], [1.324, 7.686, 19.664], [-0.257, 5.142, 19.656], [0.529, 1.31, 19.63], [2.096, 3.847, 19.605], [-2.237, 4.493, 21.675], [-0.628, 7.126, 21.629], [0.128, 3.21, 21.662], [1.703, 5.705, 21.645]]}, "structure_relaxed_in_r2scan": {"lattice_angstrom": [[3.145, 5.098, 0.0], [-3.145, 5.098, 0.0], [0.384, -4.093, 39.936]], "species": ["Al", "Al", "Al", "Al", "N", "Al", "Al", "Al", "Al", "N", "N", "N", "N", "Al", "Al", "Ga", "Ga", "N", "N", "N", "N", "Al", "Al", "N", "N", "Ga", "Ga", "Al", "N", "Al", "N", "Ga", "N", "Ga", "N", "Al", "N", "Al", "N", "Ga", "N", "Ga", "N", "Al", "N", "Al", "N", "Ga", "N", "Ga", "N", "Al", "N", "Al", "N", "Ga", "N", "Ga", "N", "Al", "N", "Al", "N", "Ga", "N", "Ga", "N", "Al", "Al", "N", "N", "N", "Ga", "Ga", "N", "Al", "Al", "N", "N", "N", "Al", "Al", "N", "Al", "Al", "Ga", "Al", "Al", "Al", "Al", "Al", "Al", "Al", "Al", "Al", "Al", "Al", "Al", "Al", "Al", "Al", "Al", "Al"], "cartesian_positions_angstrom": [[2.445, 4.152, -16.388], [0.144, 5.462, -16.388], [0.893, 1.555, -16.31], [-1.446, 2.931, -15.917], [-1.556, 3.241, -14.012], [-1.582, 5.167, -14.034], [1.568, 5.065, -13.986], [-0.011, 7.696, -13.177], [0.034, 2.578, -13.181], [-0.012, 0.659, -13.101], [-0.006, 5.775, -13.108], [0.007, 8.31, -11.382], [0.001, 3.212, -11.387], [-0.002, 10.209, -11.317], [-0.003, 5.114, -11.323], [-1.571, 7.654, -10.462], [1.577, 7.649, -10.459], [-1.574, 5.686, -10.419], [1.57, 5.683, -10.417], [1.574, 3.21, -8.633], [-1.571, 3.211, -8.632], [-1.572, 5.107, -8.615], [1.572, 5.106, -8.613], [-0.0, 5.682, -7.708], [0.0, 0.584, -7.709], [0.001, 7.645, -7.724], [0.001, 2.547, -7.723], [-0.0, 5.106, -5.899], [0.001, 3.211, -5.902], [0.0, 0.009, -5.9], [-0.0, 8.309, -5.903], [-1.573, 2.55, -4.994], [1.573, 5.681, -4.994], [1.573, 2.55, -4.994], [-1.573, 5.681, -4.994], [1.573, 5.109, -3.178], [1.573, 3.217, -3.178], [-1.573, 5.109, -3.178], [-1.573, 3.217, -3.178], [0.0, 2.55, -2.27], [0.0, 0.584, -2.27], [0.0, 7.647, -2.27], [0.0, 5.681, -2.27], [0.0, 0.012, -0.454], [0.0, 8.314, -0.454], [0.0, 5.109, -0.454], [0.0, 3.217, -0.454], [1.573, 2.55, 0.454], [-1.573, 5.681, 0.454], [-1.573, 2.55, 0.454], [1.573, 5.681, 0.454], [-1.573, 5.109, 2.27], [-1.573, 3.217, 2.27], [1.573, 5.109, 2.27], [1.573, 3.217, 2.27], [0.0, 7.647, 3.178], [0.0, 5.681, 3.178], [0.0, 2.55, 3.178], [0.0, 0.584, 3.178], [0.0, 5.109, 4.994], [0.0, 3.217, 4.994], [0.0, 0.012, 4.994], [0.0, 8.314, 4.994], [-1.572, 2.55, 5.903], [1.573, 5.686, 5.895], [1.573, 2.549, 5.902], [-1.572, 5.685, 5.896], [1.575, 5.11, 7.712], [-1.569, 5.11, 7.715], [1.575, 3.214, 7.716], [-1.57, 3.215, 7.717], [0.001, 0.588, 8.608], [0.003, 7.646, 8.625], [0.003, 2.552, 8.629], [0.005, 5.681, 8.615], [-0.002, 10.214, 10.429], [0.013, 5.119, 10.445], [0.004, 8.309, 10.452], [0.009, 3.214, 10.465], [-1.57, 5.759, 11.269], [-1.564, 7.662, 11.332], [1.58, 7.673, 11.333], [1.582, 5.766, 11.292], [-1.666, 5.388, 13.144], [1.662, 5.566, 13.228], [0.019, 8.131, 13.538], [0.069, 3.117, 13.717], [-0.215, 5.253, 15.452], [0.483, 1.23, 15.591], [1.334, 7.733, 15.737], [2.036, 3.838, 15.729], [1.691, 5.796, 17.651], [0.119, 3.254, 17.676], [-2.231, 4.514, 17.657], [-0.698, 7.005, 17.633], [1.287, 7.68, 19.631], [-0.284, 5.159, 19.639], [0.485, 1.316, 19.631], [2.076, 3.864, 19.616], [-2.274, 4.492, 21.666], [-0.653, 7.134, 21.644], [0.088, 3.215, 21.63], [1.671, 5.732, 21.642]]}}], "notes_on_the_results": {"notes": ["a negative interface energy may mean that the two crystals gain by reacting, or may come from where a free chemical potential was put in its range. The barrier is that of the arrangements found, and another search could give a different one"]}, "run_times": ["structure search with the learned potential PET-MAD, 4 runs (103 to 196 atoms): 591 to 966 s each on 16 vCPUs (AMD EPYC).", "r²SCAN relaxation of a contact's cell in our DFT code (103 atoms): 100 s on 16 vCPUs (AMD EPYC).", "r²SCAN single point of a contact's cell in our DFT code (103 atoms): 45 s on 16 vCPUs (AMD EPYC).", "r²SCAN single point of the bulk semiconductor in our DFT code (4 atoms): 4 s on 16 vCPUs (AMD EPYC).", "r²SCAN single points of the bulk references in our DFT code (4 atoms): 5 s on 8 vCPUs (AMD EPYC).", "r²SCAN single points of the bulk references in our DFT code, 3 runs (1 to 4 atoms): 4 to 7 s each on 16 vCPUs (AMD EPYC)."]}